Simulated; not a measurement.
{"formula": "LaNiGa", "space_group": "Pnma", "property": "optical response and colour of a metal", "method": {"name": "r²SCAN", "program": "dft", "known_error": "In our tests on 21 metals, its reflectance near 633 nm missed the measured one by 4 percentage points in the median, but by 19 to 28 in copper, TiN and AuAl₂, and in an earlier test by 38 in VN."}, "notes": ["The spectrum is that of independent particles, without local fields or spin–orbit coupling. The free electrons' damping isn't calculated, but taken as 0.1 eV. The transitions between bands are smeared by 0.1 eV, and their lifetimes, which would smooth peaks and dips, are left out.", "A reflectance is a flat surface's at normal incidence, and the colour is that of its mirror reflection in daylight. They and ε are means over polarisations. The film is free-standing and has that mean ε, and the sunlight is AM1.5G. The sphere is far smaller than the wavelength, and a value for a range is a mean over photon energy.", "r²SCAN misplaces the f levels of La, so the transitions from or to them are unreliable.", "The lowest plasmon is taken as the first energy at which ε₁ rises through zero with an ε₂ under 2, or under 5 if that zero is sharp. The strongest peak of energy loss can lie far higher. Over 8 eV ε₁ often grazes zero, so the plasmon can be many eV wide, and another zero could have counted. Its energy hasn't been tested against measurement."], "caution": "The crystal's structure or ground state is in some doubt; see the notes after the results.", "structure": {"cell": {"a": 7.529, "b": 4.624, "c": 6.749}, "sites": [["La", "4c", 0.0352, 0.25, 0.1768], ["Ni", "4c", 0.3502, 0.25, 0.9192], ["Ga", "4c", 0.1778, 0.25, 0.6096]], "relaxed_in": "r²SCAN", "starting_structure": "a guess, made by putting other elements into a known structure and scaling its cell"}, "values": {"unscreened_plasma_energy_of_free_electrons_eV": 2.81, "least_unscreened_plasma_energy_over_polarisations_eV": 2.47, "polarisation_of_plasmon_and_onset": "along a", "lowest_plasmon_eV": 13.18, "interband_onset_eV": null, "reflectance_percent": {"450 nm": 54, "550 nm": 54, "633 nm": 53, "650 nm": 53}, "permittivity_at_633_nm": {"ε1": 3.8, "ε2": 22}, "interband_ε2": {"0.5 eV": 71, "0.75 eV": 45, "1 eV": 35, "1.25 eV": 21, "1.5 eV": 20, "2 eV": 22, "3 eV": 13, "5 eV": 7.3}, "colour_CIELAB": {"L*": 78, "a*": -1, "b*": 0, "C*": 1}, "sunlight_absorbed_by_an_opaque_piece_percent": 43, "daylight_through_a_10_nm_film_percent": 20, "width_of_hyperbolic_range_eV": 0.0, "absorption_of_a_small_sphere_in_water_um2_per_um3": {"400 to 700 nm": 14, "700 to 1350 nm": 5.8}, "mean_interband_ε2_from_800_to_2500_nm": 35}, "ground_state": {"method": "r²SCAN", "program": "dft", "energy_above_hull_meV_per_atom": 41, "magnetic_order": "none"}, "notes_on_the_results": {"notes": ["The free electrons' plasma energy is 2.81 eV (3.0 along a, 2.9 along b and 2.5 along c). The plasmon is given for light polarised along a, where the crystal conducts best. That polarisation's ε₁ first rises through zero at 2.13 eV, but with an ε₂ of 16 that is too damped to count as a plasmon. The lowest zero that is sharp, or has little loss, is the plasmon at 13.18 eV.", "For light polarised along a, the ε₂ of the transitions between bands is already over 1 at 0.3 eV, the lowest energy that is looked at, so no onset is given. A clear window, in which it stays under 1 just above the plasmon, is looked for only where the plasmon lies under 5 eV.", "At 633 nm, by axis, ε is −1.6 + 18i along a, 7.7 + 23i along b and 5.2 + 25i along c. Depending on the polarisation, it reflects 53% along a, 52% along b and 54% along c, a contrast of 2 points.", "The absorption of a small sphere of it in water has no strong, clear peak between 0.5 and 5 eV, but rises to 74 μm² per μm³ by 5 eV. The sphere's plasmon needs ε₁ near −3.5 and a small ε₂.", "From 1.21 eV to 2.12 eV, ε₁ is negative for one polarisation and positive for another, and that is the widest of several such stretches. But to count as hyperbolic it has to be larger in size than ε₂ in both, and no such range is 0.05 eV wide. Within that stretch it comes nearest at 1.29 eV, where ε is −9.2 + 26i along a, 4.6 + 13i along b and −5.5 + 21i along c.", "The remaining notes are on the crystal's structure and ground state.", "The crystal's relaxation moved far from the starting structure.", "The crystal lies 41 meV per atom above another structure of this formula, one from the Materials Project in space group P2_1/c."]}, "run_times": {"this_property": ["r²SCAN single point with independent-particle optics (12 atoms, 240 k-points, 60-point k-mesh for the optics, 222 bands, k·p interpolation between the k-points): 4.5 min on 4 vCPUs (Intel Xeon)."]}}